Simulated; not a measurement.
{"formula": "PuP2O6F2", "space_group": "C2/m", "property": "effective masses", "method": {"name": "r²SCAN+rVV10 without spin–orbit coupling or phonons, as the bare bands' conductivity masses, averaged over each edge's carriers at 300 K", "program": "The DFT code and BoltzTraP2 26.3.1", "known_error": "We have no test on magnets or on bands as narrow as its electrons', whose masses depend strongly on the functional, and whose real carriers often hop as small polarons."}, "notes": ["The layers lie in the ab plane.", "A carrier's mass is the harmonic mean over directions.", "The distance to the next band is the least at one k-point, among the states within 0.1 eV of the edge.", "A density-of-states mass is that of one band with both spins which would hold as many carriers.", "The moments are held in their order, which a real crystal may have lost at 300 K. Another order, even of nearly the same energy, can halve or double a heavy mass.", "Values are capped at 50 mₑ. A heavier mass is only rough, and the interpolation's noise can make it far too light.", "In reality an actinide's 5f bands are much changed by spin–orbit coupling and by correlation, which are left out, so the figures for any edge that is made of them are only a rough guide.", "Coordinates of k are in the reciprocal axes of the conventional cell.", "The remaining notes are on the crystal's structure and ground state.", "A partly filled 5f shell has several states in r²SCAN, and a calculation can end in one that is up to 0.1 eV per atom above the lowest, with another gap and another ranking of the magnetic orders. An order of the 5f electrons can distort a crystal far more here than it really does: in our tests it strained a cubic one by 3.5%.", "r²SCAN puts the filled 5f levels of plutonium too high and the empty ones too low, so the real gap may be much wider than r²SCAN's, as it was by 1.5 to 2 eV in our tests of three dioxides.", "r²SCAN+rVV10 can choose the wrong magnetic order, or give one to a crystal that really has none."], "caution": "Some of these results are doubtful; see the notes after them.", "values": {"electron_mass_mₑ": 16, "electron_masses_by_direction_mₑ": {"along a": 8.5, "along b": 17, "normal to the ab plane": "over 50"}, "electron_mass_within_layers_mₑ": 11, "electron_density_of_states_mass_mₑ": 9.1, "effective_density_of_conduction_states_at_300_K_per_cm3": 6.9e+20, "conduction_bottom_at": "zone-boundary point k = (1, 0, −0.5)", "distance_to_the_next_conduction_band_of_its_spin_eV": 0.25, "distance_to_the_conduction_bottom_of_the_other_spin_eV": 0.97, "hole_mass_mₑ": 2.2, "hole_masses_by_direction_mₑ": {"along b": 0.87, "normal to the bc plane": 4.8, "along c": "over 50"}, "hole_mass_within_layers_mₑ": 1.5, "hole_density_of_states_mass_mₑ": 2.8, "effective_density_of_valence_states_at_300_K_per_cm3": 1.2e+20, "valence_top_at": "zone-boundary point k = (0, 0, 0.5)", "distance_to_the_next_valence_band_of_its_spin_eV": 0.19, "distance_to_the_valence_top_of_the_other_spin_eV": 0.9}, "structure": {"cell": {"a": 9.75, "b": 5.784, "c": 5.453, "beta": 91.52}, "sites": [["Pu", "2a", 0, 0, 0], ["P", "4i", 0.3422, 0, 0.708], ["O", "4i", 0.2031, 0, 0.8246], ["O", "8j", 0.0764, 0.2815, 0.2431], ["F", "4i", 0.3132, 0, 0.4265]], "relaxed_in": "r²SCAN+rVV10", "starting_structure": "a calculated one, made by putting other elements into a structure from the Materials Project or the Crystallography Open Database and relaxing it with the learned potential PET-OMat"}, "ground_state": {"method": "r²SCAN+rVV10", "program": "dft", "energy_above_hull_meV_per_atom": 0, "magnetic_order": "ferromagnetic", "kind_of_order_is_decided_in_this_method": false}, "notes_on_the_results": {"notes": ["Electrons, whose edge lies at the zone-boundary point k = (1, 0, −0.5): 8.51 mₑ along a, 16.6 along b and 210 normal to the ab plane, with a harmonic mean of 16.4. Within the layers the mass runs from 8.51 mₑ along a to 16.6 along b, with a harmonic mean of 11.2. Their density-of-states mass, that of one band with both spins which would hold as many carriers as all their valleys do, is 9.14 mₑ. At the edge's own wavevector, the next band of its spin lies 0.45 eV higher. Among the states within 0.1 eV of the edge, that vertical distance falls to about 0.25 eV. The other spin's edge lies about 0.97 eV higher.", "Holes, whose edge lies at the zone-boundary point k = (0, 0, 0.5): 0.87 mₑ along b, 4.76 normal to the bc plane and 70 along c, with a harmonic mean of 2.19. Within the layers the mass runs from 0.87 mₑ along b to 4.76 along a, with a harmonic mean of 1.48. Their density-of-states mass, that of one band with both spins which would hold as many carriers as all their valleys do, is 2.79 mₑ. At the edge's own wavevector, the next band of its spin lies 0.33 eV lower. Among the states within 0.1 eV of the edge, that vertical distance falls to about 0.19 eV. The other spin's edge lies about 0.90 eV lower.", "The gap of these bands, 1.19 eV, is well under HSE06's, 3.00, so their edges may be other states than the real ones, or have other shapes.", "The remaining notes are on the crystal's structure and ground state.", "The crystal's relaxation began in space group P-3m1 with 11 atoms in the primitive cell, and didn't keep that symmetry.", "The ground state's moments on plutonium are the spins alone, without the orbital moments that spin–orbit coupling brings. The real moments on plutonium, and their order, may be quite different, or they may vanish.", "The magnetic order is undecided, since an order that lay near or below parallel spins in rougher runs has no final run on this structure."]}, "run_times": {"this_property": ["r²SCAN+rVV10 single point with band energies, 5 runs (11 atoms, 240 k-points, spin-polarised): from 39 s (bands at 105 k-points) to 57 s (bands at 320 k-points) on 16 vCPUs (AMD EPYC), summing to 3.7 min.", "BoltzTraP2, band interpolation and Boltzmann transport (11 atoms, 5 bands, 614 irreducible k-points): 11 s on 4 vCPUs (AMD EPYC).", "Together these used 60 vCPU-minutes."]}}